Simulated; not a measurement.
{"formula": "SbAsTeSe2", "space_group": "R3m", "property": "point defect", "of": {"defect": "N on Te's site"}, "method": {"name": "HSE06 supercell at one k-point, with the atoms held where r²SCAN+rVV10 left them after a search in PBEsol, and corrected for its size", "program": "VASP 6.6.1, with our DFT code for the band gap and the permittivities, and pydefect 0.10.1 for the correction"}, "notes": ["Only the nearest neighbours are listed, so longer bonds may be left out.", "A shallow level's depth isn't the hybrid's own, since the model takes its mass and permittivity from the study in r²SCAN.", "The remaining notes are on the crystal's structure and ground state.", "The ground state's two gaps alone don't show whether spin–orbit coupling has inverted the bands.", "Without spin–orbit coupling, a narrow gap in r²SCAN+rVV10 of a compound of Sb, Te, Hg or Tl can be too wide as well as too narrow.", "With spin–orbit coupling a gap in r²SCAN+rVV10 is usually too narrow, unless the bands are inverted, so it needn't be nearer the real one than the gap without."], "caution": "Some of these results are doubtful; see the notes after them.", "structure": {"cell": {"a": 3.994, "c": 29.117}, "sites": [["Sb", "3a", 0, 0, 0], ["As", "3a", 0, 0, 0.2115], ["Te", "3a", 0, 0, 0.8235], ["Se", "3a", 0, 0, 0.3875], ["Se", "3a", 0, 0, 0.6035]], "relaxed_in": "r²SCAN+rVV10", "starting_structure": "a calculated one, made by putting other elements into a structure from the Materials Project or the Crystallography Open Database and relaxing it with the learned potential PET-OMat"}, "values": {"host_band_gap_eV": 0.48, "stable_charges": [0, -1], "transition_levels": [{"charges": "0/-1", "above_valence_band_eV": 0.0, "below_conduction_band_eV": 0.48, "kind": "shallow acceptor"}]}, "ground_state": {"method": "r²SCAN+rVV10", "program": "our DFT code", "energy_above_hull_meV_per_atom": 6, "magnetic_order": "none"}, "notes_on_the_results": {"notes": ["Charges from +1 to −1 were calculated, in a supercell of 50 atoms whose images lie 10.6 Å apart. There, at one mean-value k-point, away from Γ, VASP relaxed nine defect structures with PBEsol, and then, with r²SCAN+rVV10, the best at each charge that the defect held. A relaxation stops, often at its first step in the second functional, once it is predicted to gain under 4 meV more in the first or 8 meV in the second, and that gain is counted. One that runs out of steps may have up to 50 meV left. The size correction (after Kumagai and Oba) uses a static permittivity of 20 to over 200 by axis, from our DFT code's perturbation theory with r²SCAN. That functional gives this crystal a direct gap of only 0.30 eV, so the permittivity is a rough one, from a coarse k-mesh that avoids the points of high symmetry.", "VASP then ran HSE06 on two of the defect's structures and on the perfect cell, with the atoms held. Those are the states that were stable in r²SCAN or might become so, and the hybrid hasn't tested any other charge. The valence-band top is the perfect cell's highest level, moved by r²SCAN's step from its k-point to the true top, and the gap of 0.5 eV is HSE06's by our DFT code. These values leave out spin–orbit coupling, which narrows the ground state's gap by 0.13 eV.", "As the Fermi level rises through the gap, the defect's charge goes from 0 to −1. (0/−1) is shallow: no deeper state of its hole was found, and a hydrogen-like model with a calculated band mass of 0.25 free-electron masses binds it by under 0.01 eV. No positive state was found to be stable in the gap.", "Counting from the valence-band top, the study from r²SCAN+rVV10's energies, in the same gap, has (0/−1) shallow, under 0.01 eV from the valence-band top by a hydrogen-like model.", "At a charge of −1, it has 3 As at 1.93 to 1.98 Å, where Te had 3 As at 2.80 Å, and lies 1.0 Å off the site.", "In HSE06 some of the charge is in a band at a charge of 0, so that state is left out.", "These further numbers aren't settled. A state at a charge of 0 isn't counted, since some of the charge is in a band. If it is counted, then by HSE06's own states, at 0 and −1, (0/−1) lies 0.11 eV inside the valence band. The energy of so spread a hole depends on the cell. At its one k-point, the perfect crystal's highest filled level lies 0.18 eV below the valence-band top, and the hole gains up to 0.10 eV by exchange with itself."], "on_the_method": {"known_error": "Only two deep acceptors' levels were checked, which were 0.06 and 0.13 eV deeper than measured."}}, "run_times": {"this_property": ["Our DFT code, r²SCAN single point, 2 runs (5 atoms): 6 s (100 k-points) and 8 s (392 k-points) on 4 vCPUs (AMD EPYC).", "Our DFT code, r²SCAN single point with band energies, 3 runs (5 atoms, 200 k-points): from 6 s (bands at 3 k-points) to 18 s (bands at 104 k-points) on 4 vCPUs (AMD EPYC), summing to 32 s.", "Our DFT code, HSE06 single point with band energies (5 atoms, 121 k-points, bands at 6 k-points): 71 s on 16 vCPUs (Intel Xeon).", "Our DFT code, r²SCAN single point with band energies (5 atoms, 169 k-points, bands at 4 k-points): 5 s on 4 vCPUs (AMD EPYC 9R45).", "Our DFT code, r²SCAN DFPT permittivity and Born charges with their ground state (5 atoms, 100 k-points): 3.9 min on 4 vCPUs (AMD EPYC 9R45).", "Our DFT code, r²SCAN DFPT Γ-point phonons with their ground state (5 atoms, 100 k-points): 17 min on 4 vCPUs (Intel Xeon Platinum 8375C).", "pydefect, finite-size charge corrections, 9 runs: 3 to 4 s each on 4 vCPUs (AMD EPYC), summing to 29 s.", "Its runs, timed or not, include those on the perfect crystal, and the semilocal search for the defect's structures."]}}